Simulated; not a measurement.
{"formula": "AgMgGaTe3", "space_group": "Cm", "property": "lattice thermal conductivity", "of": {"temperature_K": 300}, "method": {"name": "the phonons' Boltzmann equation with three-phonon, four-phonon and isotope scattering, and wave-like tunnelling between branches, on forces from r²SCAN+rVV10", "program": "The DFT code, phono3py 4.13 and FourPhonon 1.3, with our own scripts for the force constants", "known_error": "In our test of r²SCAN near 300 K on 44 crystals that are bonded in three dimensions, it lay typically 13% above single crystals' measured values and 50% above polycrystals', and one in ten was off by a factor of 2."}, "notes": ["The crystal is taken as perfectly ordered, and any mixing of its elements on one kind of site, as in a solid solution, would usually lower the conductivity, and greatly if their masses differ widely.", "The conductivity is a mean over directions, for the perfect lattice as it is at 0 K, whether or not that survives to this temperature.", "The force constants were fitted to the forces in 244 randomly displaced supercells, with Born charges found by perturbation theory with r²SCAN.", "The strongest bonds set the cubic forces' share, which says little of a loosely held atom.", "The carriers' medians are weighted by the heat that each mode carries, and that of the free path needn't be the product of the other two. These medians follow whichever modes still carry the heat, so more scattering can raise them.", "Branches are counted from the lowest at each wavevector.", "The phonons' mesh has 2,210 wavevectors, and a listed mode's share of the heat is that of all its equivalent wavevectors together. The modes nearest Γ also stand for the longer waves that the mesh misses, so their shares, and those of the lowest frequencies, depend on the mesh. The four-phonon rates are sampled at random, so the lifetime and share of a mode that is scattered mostly that way can be far off.", "Tunnelling between branches is in the conductivity, and is left out of the shares of the heat and of the medians.", "The grains' walls are taken to scatter every phonon. The values by axis within one grain have the bulk crystal's tunnelling.", "An element's sites are numbered in the order in which the structure lists them.", "Wavevectors q are in the reciprocal axes of the conventional cell.", "The values leave out spin–orbit coupling.", "The remaining notes are on the crystal's structure and ground state.", "r²SCAN+rVV10 puts Cu's and Ag's filled d levels too high, so such a compound's gap is typically 0.6 to 1.1 eV too narrow, and can close."], "values": {"conductivity_W_per_m_K": 2.0, "conductivity_by_axis_W_per_m_K": {"a": 1.7, "b": 2.5, "c": 1.7}, "isotopically_pure_conductivity_W_per_m_K": 2.0, "conductivity_in_100_nm_grains_W_per_m_K": 1.2, "conductivity_by_axis_within_one_100_nm_grain_W_per_m_K": {"a": 0.91, "b": 1.8, "c": 0.86}, "frequency_below_which_heat_is_carried_in_100_nm_grains_cm-1": {"50%": 39, "90%": 90}, "percent_of_heat_by_the_lowest_three_branches_in_100_nm_grains": 49, "lattice_thermal_diffusivity_mm2_per_s": 1.6, "isochoric_heat_capacity_MJ_per_m3_K": 1.27, "heat_carriers": {"median_free_path_nm": 48, "median_speed_km_per_s": 1.7, "median_lifetime_ps": 28, "percent_of_heat_capacity_that_carries_half_the_heat": 0.63}, "frequency_below_which_heat_is_carried_cm-1": {"50%": 22, "90%": 72}, "percent_of_heat_by_frequency_cm-1": {"0 to 10": 15, "10 to 20": 30, "20 to 30": 15, "30 to 40": 9, "40 to 50": 8, "50 to 60": 8, "60 to 70": 4, "70 to 80": 3, "80 to 90": 2, "90 to 100": 1, "over 100": 5}, "percent_of_heat_by_branch": {"1": 22, "2": 31, "3": 15, "4": 11, "5": 5, "6": 6, "7 to 18": 11}, "modes_that_carry_the_most_heat": [{"branch": 2, "at": "q = (0, 1/17, 0)", "equivalent_wavevectors": 2, "frequency_cm-1": 9, "speed_km_per_s": 2.0, "lifetime_ps": 390, "percent_of_heat": 3.0}, {"branch": 2, "at": "q = (1/5, 0, 0)", "equivalent_wavevectors": 2, "frequency_cm-1": 11, "speed_km_per_s": 2.0, "lifetime_ps": 330, "percent_of_heat": 2.8}, {"branch": 1, "at": "q = (2/13, 0, −1/13)", "equivalent_wavevectors": 2, "frequency_cm-1": 7, "speed_km_per_s": 1.7, "lifetime_ps": 500, "percent_of_heat": 2.6}, {"branch": 2, "at": "q = (2/13, 0, −1/13)", "equivalent_wavevectors": 2, "frequency_cm-1": 8, "speed_km_per_s": 1.8, "lifetime_ps": 430, "percent_of_heat": 2.4}, {"branch": 3, "at": "q = (2/13, 0, −1/13)", "equivalent_wavevectors": 2, "frequency_cm-1": 16, "speed_km_per_s": 3.6, "lifetime_ps": 100, "percent_of_heat": 2.4}, {"branch": 3, "at": "q = (3/65, 0, 1/13)", "equivalent_wavevectors": 2, "frequency_cm-1": 19, "speed_km_per_s": 3.6, "lifetime_ps": 82, "percent_of_heat": 2.1}, {"branch": 3, "at": "q = (1/5, 0, 0)", "equivalent_wavevectors": 2, "frequency_cm-1": 18, "speed_km_per_s": 3.5, "lifetime_ps": 88, "percent_of_heat": 2.1}, {"branch": 2, "at": "q = (3/65, 0, 1/13)", "equivalent_wavevectors": 2, "frequency_cm-1": 8, "speed_km_per_s": 1.7, "lifetime_ps": 310, "percent_of_heat": 1.7}], "heat_capacity_weighted_anharmonic_linewidth_percent_of_frequency": 2.6, "cubic_forces_at_classical_thermal_displacements_percent_of_harmonic": 23, "four_phonon_percent_of_heat_carrying_phonons_scattering": 26, "tunnelling_percent_of_conductivity": 3}, "structure": {"cell": {"a": 14.784, "b": 4.408, "c": 6.409, "beta": 115.9}, "sites": [["Ag", "2a", 0, 0, 0], ["Mg", "2a", 0.328, 0, 0.3292], ["Ga", "2a", 0.6594, 0, 0.6423], ["Te", "2a", 0.1619, 0, 0.8896], ["Te", "2a", 0.4988, 0, 0.2574], ["Te", "2a", 0.8239, 0, 0.5852]], "relaxed_in": "r²SCAN+rVV10", "starting_structure": "a calculated one, made by putting other elements into a structure from the Materials Project or the Crystallography Open Database and relaxing it with the learned potential PET-OMat"}, "ground_state": {"method": "r²SCAN+rVV10", "program": "dft", "energy_above_hull_meV_per_atom": 31, "magnetic_order": "none"}, "notes_on_the_results": {"notes": ["The conductivity would be 41% higher without four-phonon scattering, and 2% lower in the relaxation-time approximation.", "Our own correction for the longest sound waves, which phono3py's mesh samples poorly, gives 13% of the conductivity.", "Tunnelling isn't calculated again for the mean values without four-phonon scattering, with one isotope of each element and in grains, but is held at 0.06 W/(m K).", "By the fitted force constants, the lowest optical mode at Γ is 28 cm⁻¹, moving the atoms mostly along b, with 56% of its kinetic energy on Te (26% on Te3 and 23% on Te2) and 35% on Ag; and the lowest mode of the waves that double the cell, at the zone-boundary point q = (1, 0, 0), is 17 cm⁻¹, moving the atoms mostly along b, with 54% of its kinetic energy on Te (35% on Te2) and 40% on Ag. Under 40 cm⁻¹ the fit can be off by tens of cm⁻¹, and can hide a weak instability.", "A separate calculation of its harmonic spectrum, by frozen waves, found no imaginary mode at its own wavevectors."]}, "run_times": {"this_property": ["Drawing of randomly displaced supercells: 1 s on 4 vCPUs (Intel Xeon).", "r²SCAN+rVV10 single point, 174 runs: from 8 s (30 atoms, 2×2×2 k-mesh) to 22 s (30 atoms, 24 k-points) on 16 vCPUs (AMD EPYC), summing to 35 min.", "r²SCAN+rVV10 single point, 74 runs: from 16 s (18 atoms, 12 k-points) to 48 s (18 atoms, 18 k-points) on 4 vCPUs, summing to 34 min.", "r²SCAN DFPT permittivity and Born charges with their ground state (6 atoms, 192 k-points, further k-points of its own for the field's response): 47 s on 16 vCPUs (AMD EPYC).", "phono3py and FourPhonon, phonon Boltzmann transport with three-phonon scattering and randomly sampled four-phonon processes, after a fit of force constants to given forces (6 atoms, 2,210 three-phonon q-points): 5.8 min on 16 vCPUs (AMD EPYC).", "Together these used 13 vCPU-hours."]}}